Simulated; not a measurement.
{"film": "amorphous In–Ga–Zn oxide (In:Ga:Zn = 1:2:1)", "defect": "an oxygen vacancy", "method": "Plane-wave PAW DFT in VASP 6.6.1, with the potentials In_d, Ga_d_GW, Zn, O and H, at 450 eV, in a periodic amorphous cell of about 72 metal atoms, made self-consistent at the one k-point (¼, ¼, ¼). Each run begins with a rough one in PBEsol, which in a charged cell gives a BRMIX warning, as it starts from neutral atoms. Every run is a single point at a structure that r²SCAN relaxed in our DFT code, in a cell that a learned potential had quenched. A defect's structure is a minimum from a search about one site. It needn't be the lowest there, nor its charge the stable one. The cell has one defect for about 100 O, and a uniform background cancels any charge. Its O are matched to the perfect film's by the least movement, which also names any vacant site, and a distance from the defect is from the nearest of that site and its H. The O K edge is the absorption of X-rays by one O's 1s electron, in the dipole approximation, as the mean of three polarisations. The cell is made self-consistent, without spin, with a whole 1s electron or half of one taken from that O and from the cell, in the meta-GGA r²SCAN or LAK. With that density held, the empty levels are found at four special k-points. A line's energy is its level, plus the cost in total energy of the whole hole in the same functional, plus one constant for each method, which puts crystalline ZnO's highest peak at 537.6 eV, the median of seven published spectra, which span 1.1 eV. Lines are Gaussians, 1 eV wide at half height, and there are no vibrations or excitations of a second electron. Everything is for 528 to 548 eV. The edge is where the cross-section first reaches 0.25 Mb, the mean energy is weighted by it, and a peak is a maximum that stands out by 3% of the highest. An initial-state shift is the depth of r²SCAN's 1s level with no hole, less the mean in the perfect cell. For that, the levels of the half of the atoms that lie furthest from the defect are aligned with the perfect cell's. The O is the hydroxyl's, or at a vacancy the one within 4 Å whose level the vacancy changes most, up or down. It's compared with the O at the same site of the perfect film. A film's spectrum would be the mean over all its O. The initial-state shifts aren't corrected for the charged defect's periodic images or background. In, Ga and Zn count as bonded to O within 2.65, 2.35 and 2.5 Å, and to H within 2.45, 2.2 and 2.25, and H to O within 1.3.", "film's_making": "The film is modelled by 8 cubic, periodic and stoichiometric cells of 171 atoms, with no surface and no hydrogen of their own. A learned potential cooled each from a melt, at 10 K/ps from 1,900 to 700 K, at no pressure. r²SCAN relaxed the cells to zero pressure, though a cube keeps a shear stress of about 1 GPa, and aged them: it put a vacancy (neutral, and +2) or a proton at each O, or a hydride beside each metal atom, relaxed, undid that and relaxed again, and kept any form that was over 0.04 eV lower with no O–O or metal–metal bond. A wider search can still find lower ones. A sputtered or ALD film isn't made so, and its structure may differ.", "known_errors": "At three sites in r²SCAN with a whole hole, a 3×3×3 mesh in place of the four k-points changed the cross-section by 1% on average, and moved the edge and peaks by at most 0.1 eV, though a faint peak can come or go. No larger cell was tried, and no second code has repeated a spectrum.", "lab_check": "Six measured peaks of crystalline β-Ga₂O₃, In₂O₃ and Mg(OH)₂ were compared with our nearest ones. On the scale that we had fixed beforehand, from the highest peaks of ZnO and MgO, r²SCAN's with a whole hole were 1.0 eV off on average, or 30% of the peaks' spacing, which misses our bar of 15%. That matched different peaks of MgO, so after seeing the spectra we set the scale here on ZnO alone. On it the miss is 0.5 eV (15%) with a whole hole in either functional, which is no fresh test. Half a hole does as well on the oxides, but gives no separate first peak in the hydroxide. The heights weren't checked, and we found no measured spectrum of a film like these or of a defect.", "series": "O K edges: oxygen vacancies in amorphous In–Ga–Zn oxide (In:Ga:Zn = 1:2:1)", "cell": {"name": "cell 1, site 136", "atoms_with_no_defect": "In18 Ga36 Zn18 O99", "side_Å": 12.86, "film's_density_g/cm³": 5.66}, "charge": "+2", "metals_about_the_vacant_site_in_the_perfect_film": "Ga3", "atoms_within_4_Å_of_the_defect_or_described_below,_by_their_numbers_in_this_cell,_xyz_in_Å": "the vacant site: 0.00 0.00 0.00; O 77: -0.54 -1.45 -0.64; Ga 45: -1.84 -0.04 -0.68; Ga 43: 1.12 -1.21 -1.32; Ga 48: 1.86 0.91 0.87; O 138: 1.08 2.00 -0.38; O 93: 2.39 -0.64 -0.08; Zn 61: -0.92 0.03 2.54; O 130: -2.43 -0.04 1.34; O 151: 0.87 1.03 2.43; O 146: -2.16 1.79 -0.32; O 116: 1.36 0.21 -2.57; O 148: -1.59 0.24 -2.53; O 89: -0.15 -1.71 2.61; Zn 59: -0.75 3.04 0.04; Ga 19: 1.58 2.02 -2.19; O 166: -3.24 -1.34 -0.63; In 3: -1.92 -3.14 -0.65; O 107: 1.66 -3.35 0.75; Ga 42: 1.54 -2.64 2.42; O 142: 2.04 -2.32 -2.43; Ga 30: -3.50 1.59 1.05", "O": "atom 77", "is": "the most changed O within 4 Å", "neighbours_(and_how_many_O_each_metal_has)": "Ga at 1.81 Å (4 O), Ga at 1.92 Å (5 O), In at 2.19 Å (6 O)", "from_the_defect_Å": 1.67, "in_the_perfect_film": "Ga at 1.82 Å (5 O), In at 2.11 Å (6 O), In at 2.16 Å (5 O)", "moved_from_there_Å": 1.36, "initial-state_shift_in_r²SCAN_eV": 0.27, "of_which_the_change_from_the_perfect_film_eV": 0.52, "absorption_in_the_perfect_film": {"cross-section_in_Mb_at_every_0.5_eV_from_528_eV": {"r²SCAN, whole hole": "0.00 0.00 0.00 0.00 0.00 0.01 0.04 0.11 0.31 0.66 0.88 0.88 0.81 0.76 0.75 0.87 0.92 0.77 0.63 0.61 0.62 0.63 0.59 0.56 0.51 0.47 0.46 0.47 0.45 0.40 0.38 0.37 0.35 0.36 0.42 0.49 0.50 0.47 0.44 0.46 0.42", "r²SCAN, half a hole": "0.00 0.00 0.00 0.00 0.01 0.03 0.07 0.16 0.36 0.64 0.78 0.75 0.74 0.78 0.85 1.00 1.04 0.98 0.88 0.79 0.76 0.70 0.70 0.69 0.64 0.59 0.62 0.61 0.52 0.47 0.47 0.45 0.41 0.43 0.50 0.55 0.55 0.53 0.54 0.52 0.46", "LAK, whole hole": "0.00 0.00 0.00 0.00 0.00 0.01 0.04 0.13 0.36 0.68 0.84 0.83 0.78 0.74 0.76 0.89 0.88 0.70 0.58 0.57 0.59 0.60 0.56 0.55 0.51 0.46 0.44 0.45 0.44 0.40 0.37 0.36 0.36 0.37 0.43 0.49 0.49 0.46 0.43 0.44 0.40"}, "peaks_in_eV_(and_Mb)": {"r²SCAN, whole hole": "533.2 (0.90), 535.8 (0.93), 545.8 (0.51)", "r²SCAN, half a hole": "533.0 (0.78), 535.8 (1.05), 541.2 (0.62), 545.8 (0.55)", "LAK, whole hole": "533.2 (0.85), 535.7 (0.92), 538.3 (0.60), 545.7 (0.50)"}, "edge_eV": {"r²SCAN, whole hole": 531.88, "r²SCAN, half a hole": 531.78, "LAK, whole hole": 531.81}, "mean_energy_eV": {"r²SCAN, whole hole": 538.81, "r²SCAN, half a hole": 539.01, "LAK, whole hole": 538.8}}, "absorption_with_the_defect": {"cross-section_in_Mb_at_every_0.5_eV_from_528_eV": {"r²SCAN, whole hole": "0.00 0.00 0.00 0.00 0.00 0.00 0.01 0.05 0.13 0.30 0.62 1.08 1.39 1.23 0.93 0.77 0.76 0.74 0.65 0.55 0.51 0.52 0.53 0.58 0.63 0.63 0.56 0.47 0.46 0.51 0.52 0.47 0.39 0.31 0.25 0.27 0.32 0.34 0.37 0.39 0.37", "r²SCAN, half a hole": "0.00 0.00 0.00 0.00 0.00 0.01 0.03 0.08 0.15 0.27 0.47 0.80 1.14 1.27 1.14 1.00 1.00 0.99 0.86 0.70 0.62 0.60 0.66 0.73 0.77 0.75 0.66 0.58 0.60 0.66 0.67 0.60 0.48 0.35 0.32 0.35 0.36 0.38 0.43 0.44 0.38", "LAK, whole hole": "0.00 0.00 0.00 0.00 0.00 0.00 0.02 0.06 0.14 0.33 0.67 1.12 1.35 1.16 0.88 0.75 0.74 0.71 0.63 0.53 0.49 0.49 0.51 0.56 0.61 0.62 0.56 0.46 0.44 0.48 0.50 0.46 0.39 0.31 0.26 0.26 0.31 0.34 0.36 0.39 0.36"}, "peaks_in_eV_(and_Mb)": {"r²SCAN, whole hole": "534.0 (1.39), 540.3 (0.64), 542.8 (0.52)", "r²SCAN, half a hole": "534.5 (1.27), 540.1 (0.77), 542.8 (0.68), 547.3 (0.45)", "LAK, whole hole": "534.0 (1.35), 540.4 (0.62), 542.9 (0.50)"}, "edge_eV": {"r²SCAN, whole hole": 532.38, "r²SCAN, half a hole": 532.43, "LAK, whole hole": 532.32}, "mean_energy_eV": {"r²SCAN, whole hole": 538.58, "r²SCAN, half a hole": 538.9, "LAK, whole hole": 538.55}}, "change_from_the_perfect_film_eV": {"edge": {"r²SCAN, whole hole": 0.49, "r²SCAN, half a hole": 0.65, "LAK, whole hole": 0.51}, "mean energy": {"r²SCAN, whole hole": -0.23, "r²SCAN, half a hole": -0.1, "LAK, whole hole": -0.25}}, "run_times": ["r²SCAN ground state, with core levels and field gradients, in VASP, 2 runs (170 to 171 atoms): 555 to 694 s each on 16 vCPUs (AMD EPYC, Intel Xeon).", "r²SCAN single point with a core hole, and its absorption at that density, in VASP, 2 runs (170 to 171 atoms): 2,140 to 3,538 s each on 16 vCPUs (Intel Xeon).", "r²SCAN single point with half a core hole, and its absorption at that density, in VASP, 2 runs (170 to 171 atoms): 2,095 to 2,810 s each on 16 vCPUs (Intel Xeon).", "LAK single point with a core hole, and its absorption at that density, in VASP, 2 runs (170 to 171 atoms): 1,600 to 3,501 s each on 16 vCPUs (AMD EPYC).", "LAK ground state, with core levels and field gradients, in VASP, 2 runs (170 to 171 atoms): 845 to 1,009 s each on 16 vCPUs (AMD EPYC, Intel Xeon)."]}